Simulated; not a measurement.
{"formula": "Bi2Te3", "space_group": "C2/m", "property": "orbital make-up of the electronic states", "method": {"name": "r²SCAN+rVV10, with Löwdin's projections of the states", "program": "our DFT code", "known_error": "In our tests on 61 crystals, our DFT code and VASP agreed within 0.05 eV on a centre and 1 point on a share nine times in ten, but another choice of orbitals often changes a share by 10 to 60% of itself, and typically moves a centre by 0.1 eV, or by 0.3 for an early metal's d and 0.7 for a metal's p."}, "notes": ["Our DFT code projects the states on free atoms' orbitals, made orthogonal by Löwdin's method, and our own script averages over energy, so counts and shares are approximate.", "A shell's centre is the mean energy of the middle 80% of its filled states, over all its element's atoms, and its marks are the means around their 10% and 90% points. Its count includes its share of the bonds, so a formally empty shell has one too.", "Energies are from the valence-band top, and states are counted down to −17 eV. A shell may have gaps between its marks, so its centre is a mean and needn't be a level. Weight in a distant band can pull a mark far out, and the centre too.", "The shares of the highest filled and the lowest empty state are means over any states that are degenerate with them. Those within 0.3 eV can differ, since a flatter band nearby can outweigh that state.", "The rest of the states lies in shells that aren't named, such as most elements' outer s, or in no orbital, as between the atoms.", "These states are calculated without spin–orbit coupling, which would split Bi 6p and Te 5p, and could mix or swap the make-up of the band edges.", "The remaining notes are on the crystal's structure and ground state.", "A crystal with this formula and space group has been made, but this one began from another, predicted structure, and needn't have the same arrangement of atoms.", "The ground state's two gaps alone don't show whether spin–orbit coupling has inverted the bands.", "Without spin–orbit coupling, the gap in r²SCAN+rVV10 of a compound of Pb, Bi or Po can be far wider than the real one, as it is in PbTe and Bi₂Te₃.", "With spin–orbit coupling a gap in r²SCAN+rVV10 is usually too narrow, unless the bands are inverted, so it needn't be nearer the real one than the gap without."], "structure": {"cell": {"a": 15.362, "b": 4.373, "c": 10.594, "beta": 95.57}, "sites": [["Bi", "4i", 0.1173, 0, 0.4621], ["Bi", "4i", 0.3076, 0, 0.8647], ["Te", "4i", 0.1213, 0, 0.9554], ["Te", "4i", 0.2795, 0, 0.3391], ["Te", "4i", 0.4715, 0, 0.7029]], "relaxed_in": "r²SCAN+rVV10", "starting_structure": "a calculated one from the Open Quantum Materials Database"}, "values": {"filled_shells": {"Bi 6s": {"electrons_per_atom": 2.0, "centre_eV": -10.63, "lower_mark_eV": -12.7, "upper_mark_eV": -4.7}, "Bi 6p": {"electrons_per_atom": 2.6, "centre_eV": null, "lower_mark_eV": null, "upper_mark_eV": -1.4}, "Te 5s": {"electrons_per_atom": 1.9, "centre_eV": -10.47, "lower_mark_eV": -12.3, "upper_mark_eV": -7.2}, "Te 5p": {"electrons_per_atom": 4.3, "centre_eV": -2.0, "lower_mark_eV": -4.6, "upper_mark_eV": -0.5}}, "shares_within_0.3_eV_of_the_valence_band_top_percent": {"Te 5p": 86, "Bi 6s": 7, "Bi 6p": 5, "Te 5s": 1, "the rest": 2}, "shares_within_0.3_eV_of_the_conduction_band_bottom_percent": {"Bi 6p": 57, "Te 5p": 31, "Te 5s": 6, "Bi 6s": 3, "the rest": 3}, "shares_of_the_highest_filled_state_percent": {"Te 5p": 84, "Bi 6s": 10, "Bi 6p": 3, "Te 5s": 1, "the rest": 2}, "shares_of_the_lowest_empty_state_percent": {"Bi 6p": 58, "Te 5p": 30, "Te 5s": 5, "Bi 6s": 3, "the rest": 3}}, "ground_state": {"method": "r²SCAN+rVV10", "program": "our DFT code", "energy_above_hull_meV_per_atom": 24, "magnetic_order": "none"}, "notes_on_the_results": {"notes": ["Part of Bi 6p lies far down, among the s bands, which pull its lower mark down to −8.7 eV, and can pull its centre too, which comes out at −3.28 eV, so neither is given as a value.", "The remaining notes are on the crystal's structure and ground state.", "The crystal lies 24 meV per atom above another structure of this formula, a measured one (COD 9012064) in space group R-3m."]}, "run_times": {"this_property": ["Our DFT code, r²SCAN+rVV10 single point with density of states (10 atoms, 147 k-points, 1,014-point k-mesh for the density of states): 68 s on 16 vCPUs (AMD EPYC)."]}}